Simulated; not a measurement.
{"formula": "MnHCl4", "space_group": "C2/c", "property": "magnetic ordering temperature, exchange couplings and magnons", "method": {"name": "r²SCAN+U+rVV10 (U = 1.7 eV on Mn) fit to collinear orders' energies, with a classical Monte Carlo", "program": "The DFT code and UppASD 6.0.2", "known_error": "On oxides and fluorides with a U it was mostly too low, and came within a quarter of the measured ordering temperature for 7 of 9 in our first test but only 1 of 11 in a second, where it gave 0.1 to 2 times the measured one, and it was far too high for a ferromagnetic iodide."}, "notes": ["The couplings are from the energies of collinear orders, with the relaxed crystal held. 13 runs were made, in cells of up to 24 atoms. The k-meshes have 32 to 75 points.", "The Curie–Weiss temperature is much rougher than an ordering temperature, and can have the wrong sign where couplings compete.", "A coupling's neighbours are the number of such pairs that an atom of its first site has, on average.", "With the same couplings, quantum spins S would have mean-field and Curie–Weiss temperatures (S + 1)/S times as large as these classical ones.", "With a U the couplings and magnons may still be too strong. Classical spins order too low, which can hide that in the temperature.", "The remaining notes are on the crystal's structure and ground state.", "In our tests on five chlorides and bromides, the gap in r²SCAN with a U was up to 1.5 eV too narrow.", "r²SCAN+U+rVV10 can choose the wrong magnetic order, or give one to a crystal that really has none."], "caution": "Some of these results are doubtful; see the notes after them.", "values": {"neel_temperature_K": null, "mean_field_temperature_K": 42, "curie_weiss_temperature_K": -32, "model_keeps_the_order": true, "magnon_bandwidth_meV": 6.1, "fastest_magnon_speed_km_per_s": 2.7, "mean_spins_with_what_they_induce_μB": {"Mn": 4.0}, "chief_couplings": [{"pair": "Mn–Mn", "distance_Å": 3.55, "neighbours": 2, "spins": "opposed", "J_meV": -4.82}, {"pair": "Mn–Mn", "distance_Å": 5.97, "neighbours": 2, "spins": "parallel", "J_meV": 0.64}]}, "structure": {"cell": {"a": 5.643, "b": 17.145, "c": 5.972, "beta": 95.69}, "sites": [["Mn", "4e", 0, 0.056, 0.25], ["H", "4e", 0, 0.649, 0.25], ["Cl", "8f", 0.2326, 0.0515, 0.5806], ["Cl", "8f", 0.244, 0.347, 0.8954]], "relaxed_in": "r²SCAN+U+rVV10 (U = 1.7 eV on Mn)", "starting_structure": "a calculated one from the Alexandria database"}, "ground_state": {"method": "r²SCAN+U+rVV10", "program": "dft", "energy_above_hull_meV_per_atom": 63, "magnetic_order": "antiferromagnetic"}, "notes_on_the_results": {"notes": ["They are fitted to E = −Σ J e·e over pairs of unit vectors, so a positive J favours parallel spins. There are 5 couplings, out to 7.7 Å, which take in those of longer bonds. Of the couplings, 3 are too small to tell from none, and taken as none. The fit has no separate term for one bond within that reach, at 6.91 Å, so its coupling is either missing or taken in by others. The fit misses the energies by 0.57 meV per spin, where those energies span 11 meV per spin. So large a misfit could hide weak couplings that matter, so the results are rough.", "All of one atom's couplings add up to: Mn +10.9 meV. In such a sum each counts as positive where it favours this order. In the model, parallel spins lie 9.6 meV per spin above this order, with the structure held.", "In the model this order is stable against every small turn, so no spiral, canting or other order lies lower.", "In a classical Monte Carlo (UppASD) it orders at 1.3 K, against 42 K in mean field. Its couplings of over a twentieth of the strongest join the spins only into chains. The Monte Carlo's figure then rests on what little holds the order together, and on the shape of the sample that was simulated, so it isn't given as a value. Whether and where the real crystal orders would also depend on quantum fluctuations and on the anisotropy, which is left out.", "The magnons are from linear spin-wave theory without anisotropy. The long waves' speed in the slowest direction couldn't be settled."]}, "run_times": {"this_property": ["r²SCAN+U+rVV10 single point, 13 runs (spin-polarised): from 10 s (12 atoms, 75 k-points) to 38 s (24 atoms, 45 k-points) on 16 vCPUs (Intel Xeon), summing to 4.5 min.", "UppASD, classical Heisenberg Monte Carlo temperature scan with the model's ground state and spin waves (4 spins and 8 couplings per cell, supercells of some thousands of spins): 19 s on 16 vCPUs (AMD EPYC).", "Together these used 76 vCPU-minutes."]}}